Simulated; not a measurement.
{"material": "amorphous Sn₅₈Zn₄₂ oxide", "family": "amorphous oxide semiconductors", "design": {"base": "Zn", "second": "Sn", "second_percent": 58, "third": null, "third_percent": 0, "fourth": null, "fourth_percent": 0}, "nominal_atomic_percent": {"O": 61.24, "Sn": 22.48, "Zn": 16.28}, "method": "One cell of this glass, which learned potentials quenched from the melt and DFT then relaxed. One cell's values scatter about the glass's. Springs kept the hot anions from pairing. So fast a quench leaves more disorder than a real glass has, and the composition may really crystallise or unmix. VASP then calculated the cells in r²SCAN+rVV10 at one k-point, without spin. A cell counts as relaxed if no force is over 0.15 eV/Å. A learned potential proposes how the ions follow a strain or a field, and directions in which it slides are pinned. That can leave one cell's modulus a fifth too high. The moduli are Voigt's averages, an upper bound. Neighbours are counted within 1.32 times the cation's usual distance to its three nearest anions, and their means are over the cations. The mean bond length averages each kind of bond's median. The formation energy is from the elements' crystals and molecules, whose runs had their own cutoff and k-meshes, with no correction. The electrons' responses are plain r²SCAN's. ε∞ is from our DFT code, by perturbation theory on a 3×3×3 mesh, with the cells as VASP had relaxed them. The ions' part of κ is VASP's, with Born charges from a finite field at one k-point. The spectrum is VASP's, of independent electrons on a 3×3×3 mesh, with the empty bands raised by HSE06's shift. Tauc's line is fitted where α is 30,000 to 200,000 per cm, and no gap is given where it ends well below the cells' lowest transitions. The index is at 633 nm, from our DFT code's ε∞, with that spectrum's dispersion.", "check_against_measurements": {"summary": "Against measurements on dense films and bulk glasses of oxides and oxynitrides, this method's mean error, and its root-mean-square error in a change, were: density 1% low and 5% (45 cases); Young's modulus 18% low and 21% (29 cases); index 1% high and 3% (34 cases); dielectric constant κ 3% low and 37% (76 cases); Tauc gap 13% low and 23% (31 cases, and 1 with no value). Over amorphous materials of all sorts, they were 1% high and 2% for 50 bond lengths, and 1% high and 13% for 53 coordination numbers. No formation energy or thermal conductivity was compared. Those cases had ε∞ from VASP's finite field at one k-point, so the index and κ with our DFT code's ε∞ haven't been compared with measurements.", "properties": {"density": {"bar": "met", "least_change_taken_as_resolved": "12%"}, "Young's modulus": {"bar": "missed, with an error in a change of 21% (23% among films), against a bar of 11% and 64% for predicting no change", "least_change_taken_as_resolved": "26%"}, "refractive index": {"bar": "missed, with an error in a change of 4.1% among films, against a bar of 3.5% and 19% for predicting no change", "least_change_taken_as_resolved": "7%"}, "dielectric constant κ": {"bar": "missed, with an error in a change of 37% (45% among films), against a bar of 15% and 90% for predicting no change", "least_change_taken_as_resolved": "57%"}, "mean bond length": {"bar": "missed, with an error in a change of 2.7% among films, against a bar of 2% and 22% for predicting no change", "least_change_taken_as_resolved": "4%"}, "mean coordination number": {"bar": "missed, with an error in a change of 13% (15% among films), against a bar of 10% and 69% for predicting no change", "least_change_taken_as_resolved": "17%"}}}, "atoms_in_the_cell": {"O": 60, "Sn": 22, "Zn": 16}, "density_g_per_cm3": 6.192, "youngs_modulus_gpa": 115.84, "mean_coordination": 5.158, "mean_bond_length_angstrom": 2.04, "formation_energy_ev_per_atom": -1.696, "static_dielectric_constant": 16.528, "refractive_index": 2.14, "bulk_modulus_gpa": 111.525, "shear_modulus_gpa": 43.651, "electronic_dielectric_constant": 4.281, "hse06_gap_between_levels_at_gamma_ev": 1.917, "failures": [], "structure_from_the_learned_potential": {"cubic_cell_side_angstrom": 10.754, "positions_angstrom": {"O": [[8.925, 6.186, 5.371], [0.939, 5.754, 5.293], [2.28, 4.635, 2.922], [6.272, 2.774, 8.415], [1.109, 7.268, 2.765], [4.329, 6.146, 4.161], [7.698, 5.052, 8.036], [1.006, 2.052, 8.546], [7.361, 0.336, 5.196], [1.679, 9.953, 7.177], [5.123, 9.426, 6.64], [7.88, 2.749, 3.348], [3.671, 0.235, 2.062], [8.191, 7.677, 8.661], [6.87, 0.182, 8.008], [4.836, 0.474, 4.375], [5.966, 2.406, 5.639], [7.007, 3.282, 0.286], [2.048, 0.515, 4.687], [3.139, 7.211, 1.142], [0.926, 9.823, 2.28], [5.854, 7.073, 7.077], [8.57, 0.465, 10.663], [8.459, 8.622, 0.693], [10.737, 7.532, 7.524], [0.832, 0.88, 0.356], [0.145, 8.659, 5.011], [8.659, 3.138, 6.168], [9.901, 2.684, 1.541], [9.504, 0.278, 3.649], [3.575, 7.68, 9.003], [4.85, 2.777, 2.666], [1.439, 2.154, 2.681], [6.875, 10.445, 2.621], [2.465, 5.101, 8.515], [10.436, 0.839, 6.503], [10.44, 5.022, 8.005], [8.741, 5.391, 0.237], [7.136, 5.612, 2.337], [9.982, 5.096, 2.826], [1.096, 3.07, 6.17], [9.142, 2.358, 8.944], [5.894, 0.783, 0.067], [3.442, 3.041, 4.926], [4.754, 4.321, 7.292], [6.037, 8.931, 9.742], [5.554, 8.592, 1.462], [3.139, 6.902, 6.628], [2.634, 9.555, 10.518], [0.294, 7.456, 10.475], [6.426, 4.974, 5.115], [5.358, 5.95, 9.957], [3.757, 1.194, 7.301], [3.496, 8.696, 4.068], [10.159, 9.91, 8.778], [8.448, 8.901, 6.31], [3.599, 2.381, 10.249], [8.774, 7.837, 3.316], [6.245, 8.356, 4.272], [0.992, 4.374, 0.096]], "Sn": [[8.071, 9.516, 4.215], [1.838, 1.17, 6.563], [7.278, 1.633, 9.592], [1.362, 6.103, 7.194], [6.75, 3.877, 6.699], [10.725, 0.844, 2.204], [1.476, 8.347, 1.031], [10.417, 9.526, 6.78], [4.649, 7.657, 5.448], [4.948, 9.672, 3.064], [4.349, 6.026, 8.135], [10.226, 3.013, 7.327], [8.267, 3.994, 1.875], [10.359, 0.916, 9.618], [4.627, 7.737, 10.675], [3.289, 1.655, 3.509], [10.405, 6.815, 4.081], [5.58, 0.617, 6.348], [8.943, 6.437, 7.303], [6.752, 8.867, 7.814], [6.984, 9.924, 0.62], [0.716, 3.973, 1.988]], "Zn": [[4.855, 4.255, 4.257], [2.571, 9.229, 8.614], [2.925, 0.647, 0.272], [4.319, 2.716, 8.369], [7.256, 6.345, 4.143], [7.099, 5.004, 9.922], [1.664, 9.43, 4.112], [10.477, 5.597, 10.178], [2.08, 3.464, 9.612], [8.769, 1.73, 4.837], [9.516, 8.456, 9.869], [2.939, 6.458, 2.942], [8.153, 6.962, 1.474], [1.965, 4.198, 4.806], [6.323, 1.751, 3.653], [5.156, 2.559, 0.794]]}}, "structure_relaxed_by_dft": {"cubic_cell_side_angstrom": 10.738, "positions_angstrom": {"O": [[8.923, 6.165, 5.359], [0.944, 5.761, 5.282], [2.294, 4.599, 2.897], [6.267, 2.754, 8.39], [1.098, 7.233, 2.74], [4.294, 6.11, 4.185], [7.693, 5.043, 8.029], [1.002, 2.054, 8.527], [7.358, 0.324, 5.202], [1.653, 9.972, 7.186], [5.105, 9.408, 6.634], [7.911, 2.72, 3.345], [3.665, 0.229, 2.064], [8.158, 7.655, 8.671], [6.871, 0.179, 8.006], [4.821, 0.465, 4.383], [5.96, 2.401, 5.627], [6.996, 3.277, 0.285], [2.045, 0.51, 4.687], [3.139, 7.19, 1.141], [0.92, 9.798, 2.274], [5.849, 7.054, 7.068], [8.565, 0.478, 10.679], [8.449, 8.618, 0.693], [10.71, 7.543, 7.523], [0.841, 0.831, 0.339], [0.133, 8.639, 5.001], [8.644, 3.146, 6.161], [9.89, 2.67, 1.485], [9.496, 0.246, 3.638], [3.574, 7.676, 8.985], [4.854, 2.77, 2.683], [1.425, 2.127, 2.669], [6.864, 10.44, 2.624], [2.455, 5.101, 8.495], [10.39, 0.851, 6.452], [10.424, 5.035, 7.998], [8.745, 5.382, 0.235], [7.117, 5.587, 2.319], [9.973, 5.063, 2.832], [1.076, 3.084, 6.152], [9.127, 2.376, 8.942], [5.875, 0.786, 0.069], [3.426, 3.018, 4.942], [4.742, 4.312, 7.285], [6.021, 8.929, 9.73], [5.545, 8.581, 1.468], [3.126, 6.919, 6.627], [2.677, 9.532, 10.509], [0.31, 7.465, 10.437], [6.422, 4.977, 5.111], [5.353, 5.951, 9.95], [3.747, 1.182, 7.305], [3.48, 8.67, 4.056], [10.068, 9.928, 8.738], [8.42, 8.857, 6.31], [3.597, 2.394, 10.239], [8.744, 7.81, 3.301], [6.229, 8.338, 4.264], [1.001, 4.389, 0.099]], "Sn": [[8.056, 9.49, 4.207], [1.835, 1.196, 6.547], [7.273, 1.642, 9.593], [1.354, 6.122, 7.182], [6.741, 3.874, 6.69], [10.688, 0.83, 2.175], [1.486, 8.337, 1.025], [10.39, 9.527, 6.76], [4.639, 7.635, 5.439], [4.935, 9.658, 3.067], [4.34, 6.017, 8.128], [10.203, 3.04, 7.326], [8.262, 3.976, 1.874], [10.339, 0.927, 9.602], [4.615, 7.737, 10.661], [3.281, 1.65, 3.509], [10.386, 6.797, 4.063], [5.572, 0.617, 6.35], [8.911, 6.448, 7.284], [6.734, 8.853, 7.808], [6.971, 9.915, 0.626], [0.715, 3.951, 1.979]], "Zn": [[4.861, 4.223, 4.255], [2.597, 9.238, 8.587], [2.946, 0.651, 0.264], [4.317, 2.707, 8.367], [7.247, 6.337, 4.118], [7.095, 5.014, 9.912], [1.654, 9.414, 4.109], [10.469, 5.603, 10.138], [2.081, 3.476, 9.598], [8.798, 1.696, 4.868], [9.504, 8.453, 9.847], [2.934, 6.433, 2.933], [8.146, 6.939, 1.445], [1.979, 4.214, 4.798], [6.349, 1.722, 3.648], [5.152, 2.568, 0.809]]}}, "run_times": ["r²SCAN response to a field in our DFT code, 4 runs (98 atoms): 26 to 28 s each on one H100."]}